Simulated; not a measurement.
{"formula": "Cu8O7", "space_group": "I-4m2", "property": "magnetic moments under pressure", "method": {"name": "r²SCAN, from cells of slightly less and more volume with the shape and atoms relaxed, at 0 K", "program": "dft", "known_error": "In our tests of r²SCAN on three strongly magnetic metals, the net moment's fall with pressure was within 12% of the measured one in two of them, but three times too small in YFe₂, and in 29 crystals whose d ln m/d ln V was 1 or more, another meta-GGA found no magnetic order in half, and typically differed by a factor of two in the rest."}, "notes": ["The remaining notes are on the crystal's structure and ground state.", "r²SCAN binds monovalent Cu in oxides too weakly against divalent Cu and the metal, by about 0.1 eV for each Cu atom in our test against measurement. So it makes Cu₂O unstable against CuO and Cu, though the real one is stable.", "Without a U, r²SCAN can turn an insulating oxide or halide with moments into a metal.", "r²SCAN can give a metal moments that are too large, or that the real one lacks, and can choose the wrong order."], "caution": "The crystal's structure or ground state is in some doubt; see the notes after the results.", "values": {"log_moment_slope_with_log_volume": 0.17, "hydrostatic_bulk_modulus_GPa": 126}, "structure": {"cell": {"a": 5.758, "c": 10.097}, "sites": [["Cu", "8i", 0.2537, 0, 0.134], ["Cu", "8i", 0.2534, 0, 0.6211], ["O", "2a", 0, 0, 0], ["O", "2b", 0, 0, 0.5], ["O", "2c", 0, 0.5, 0.25], ["O", "4e", 0, 0, 0.2527], ["O", "4f", 0, 0.5, 0.5145]], "relaxed_in": "r²SCAN", "starting_structure": "a calculated one from the Alexandria database"}, "ground_state": {"method": "r²SCAN", "program": "dft", "energy_above_hull_meV_per_atom": 86, "magnetic_order": "ferrimagnetic", "kind_of_order_is_decided_in_this_method": false}, "notes_on_the_results": {"notes": ["With 2% less and more volume (steps of 0.02 in ln V), and the shape and atoms relaxed, in the same magnetic order, the pressure changes by +2.59 and −2.46 GPa, which is a bulk modulus of 126 GPa. Each 1% of volume changes a by 0.43% and c by 0.14%.", "The integral of the spin density's size, which is 0.35 μB per atom, changes by −0.35% when squeezed and by +0.32% when stretched, so d ln m/d ln V is 0.17.", "The remaining notes are on the crystal's structure and ground state.", "Another structure of this formula, one from the Materials Project in space group Cm, lies 10 meV per atom below the crystal.", "The magnetic order is undecided, since the lowest states are too close to rank with confidence.", "In its magnetic order, a distortion strains the crystal by up to 2.1% and shifts atoms by up to 0.06 Å, which is averaged out in the structure that is given."]}, "run_times": {"this_property": ["r²SCAN relaxation in a fixed cell, 7 runs (15 atoms, 567 k-points, spin-polarised): from 1.7 min (3 steps) to 4.7 min (4 steps) on 16 vCPUs, summing to 19 min."]}}